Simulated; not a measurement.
{"formula": "Ag2AuAl", "space_group": "P4/nmm", "property": "electric field gradients and quadrupole couplings", "method": {"name": "r²SCAN", "program": "dft", "known_error": "These runs use's own PAW data, which differ from the ground state's."}, "notes": ["The gradients are for atoms at rest. Vzz is the tensor's principal value of largest size. A coupling is the size of eQVzz/h, for the isotope's tabulated quadrupole moment Q (Stone, IAEA, INDC(NDS)-0833, 2021). A site's number counts its element's sites in the structure's order.", "Spin–orbit coupling is left out, which can move the gradients at and beside Au. In our tests it moved some heavy elements' by next to nothing, and Bi's in Bi₂Se₃ by over half."], "caution": "Some of these results are doubtful; see the notes after them.", "structure": {"origin_choice": 2, "cell": {"a": 4.292, "c": 7.252}, "sites": [["Ag", "2a", 0.75, 0.25, 0], ["Ag", "2c", 0.25, 0.25, 0.257], ["Au", "2c", 0.25, 0.25, 0.7112], ["Al", "2b", 0.75, 0.25, 0.5]], "relaxed_in": "r²SCAN", "starting_structure": "a calculated one from the Alexandria database"}, "values": {"sites": {"Ag1": {"Vzz_1e21_V_per_m2": 0.59, "asymmetry": 0.0}, "Ag2": {"Vzz_1e21_V_per_m2": 2.9, "asymmetry": 0.0}, "Au": {"Vzz_1e21_V_per_m2": 2.05, "asymmetry": 0.0, "Vzz_axis": "along c", "isotope": "197Au", "quadrupole_coupling_size_MHz": 27.0, "highest_NQR_line_MHz": 13.5}, "Al": {"Vzz_1e21_V_per_m2": -0.11, "asymmetry": 0.0, "isotope": "27Al", "quadrupole_coupling_size_MHz": 0.385, "highest_NQR_line_MHz": 0.115}}}, "ground_state": {"method": "r²SCAN", "program": "dft", "energy_above_hull_meV_per_atom": 44, "magnetic_order": "none"}, "notes_on_the_results": {"notes": ["By Löwdin's projections in the DFT code, Au's d orbitals hold 9.64 electrons, and dxy + dx²−y² − (dxz + dyz)/2 − dz² is −0.02, with z along the axis of Vzz. These counts move charge from anions to cations, so they compare only between sites with like neighbours, and to about 0.03 electron. A positive imbalance makes Vzz more positive, but uneven p orbitals, which aren't counted, often outweigh it.", "The gradient at Au is less sure than the known error says. Those of linear gold(I) were 11 to 38% too small, and those of square-planar gold(III) up to 1.9 mm/s off, most of all where the measured one is near zero.", "At Ag1, Ag2 and Al, a coarser mesh of k-points may change the gradient by up to a quarter, or by 0.04 × 10²¹ V/m² where it is small."]}, "run_times": {"this_property": ["r²SCAN single point with electric field gradients (8 atoms, 3,072 k-points): 88 s on 4 vCPUs (Intel Xeon).", "r²SCAN single point with electric field gradients on a coarser k-mesh as a check (8 atoms, 1,440 k-points): 29 s on 4 vCPUs (Intel Xeon).", "r²SCAN single point (8 atoms, 640 k-points): 18 s on 4 vCPUs (AMD EPYC).", "Together these used 9.0 vCPU-minutes."]}}